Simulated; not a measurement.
{"formula": "FeCo6", "space_group": "I4/mmm", "property": "orbital make-up of the electronic states", "method": {"name": "r²SCAN, with Löwdin's projections of the states", "program": "our DFT code", "known_error": "In our tests on 61 crystals, our DFT code and VASP agreed within 0.05 eV on a centre and 1 point on a share nine times in ten, but another choice of orbitals often changes a share by 10 to 60% of itself, and typically moves a centre by 0.1 eV, or by 0.3 for an early metal's d and 0.7 for a metal's p."}, "notes": ["Our DFT code projects the states on free atoms' orbitals, made orthogonal by Löwdin's method, and our own script averages over energy, so counts and shares are approximate.", "A shell's centre is the mean energy of the middle 80% of its filled states, over all its element's atoms, and its marks are the means around their 10% and 90% points. Its count includes its share of the bonds, so a formally empty shell has one too.", "Energies are from the Fermi level, and states are counted down to −12 eV. A shell may have gaps between its marks, so its centre is a mean and needn't be a level. Weight in a distant band can pull a mark far out, and the centre too.", "Densities of states are of both spins, and are converged to about 5%, except beside narrow peaks and in dips. Those at the Fermi level are averaged over about 0.1 eV, so beside a steep edge they take in its tail.", "The rest of the states lies in shells that aren't named, such as most elements' outer s, or in no orbital, as between the atoms. Most metals' empty p shells aren't projected on, so their neighbours' counts and shares take in part of that weight.", "The remaining notes are on the crystal's structure and ground state.", "r²SCAN puts the magnetic metals Cr, Fe and Co too low in energy beside many of their compounds, so one that has been made can seem unstable, most of all where that element is among its competing phases.", "r²SCAN can give a metal moments that are too large, or that the real one lacks, and can choose the wrong order."], "values": {"filled_shells": {"Fe 3d": {"electrons_per_atom": 6.7, "centre_eV": -3.33, "lower_mark_eV": -5.4, "upper_mark_eV": -1.6}, "Co 3d": {"electrons_per_atom": 7.7, "centre_eV": -3.21, "lower_mark_eV": -5.3, "upper_mark_eV": -1.4}}, "states_at_the_fermi_level_per_eV_per_atom": 0.8, "mean_states_per_eV_per_atom_in_ranges_from_the_fermi_level": {"−1.5 to 0 eV": 0.52, "−0.3 to 0 eV": 0.81, "0 to 0.3 eV": 0.89, "0 to 1.5 eV": 1.24}, "shares_at_the_fermi_level_percent": {"Co 3d": 82, "Fe 3d": 6, "the rest": 12}, "states_at_the_fermi_level_per_eV_per_atom_of_its_element": {"Fe 3d": 0.35, "Co 3d": 0.77}}, "structure": {"cell": {"a": 2.808, "c": 19.703}, "sites": [["Fe", "2a", 0, 0, 0], ["Co", "4e", 0, 0, 0.1444], ["Co", "4e", 0, 0, 0.2855], ["Co", "4e", 0, 0, 0.428]], "relaxed_in": "r²SCAN", "starting_structure": "a calculated one from the Alexandria database"}, "ground_state": {"method": "r²SCAN", "program": "our DFT code", "energy_above_hull_meV_per_atom": 3, "magnetic_order": "ferromagnetic"}, "notes_on_the_results": {"notes": ["Within 1.5 eV of the Fermi level the density of states, per eV and atom and averaged over about 0.1 eV, is highest (1.55) at +1.20 eV. Within 1.5 eV of the Fermi level it is lowest (0.27) at −1.10 eV."]}, "run_times": {"this_property": ["Our DFT code, r²SCAN single point with density of states (7 atoms, 13×13×13 k-mesh, 24×24×24 k-mesh for the density of states, spin-polarised): 81 s on 16 vCPUs (AMD EPYC)."]}}